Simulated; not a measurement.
{"formula": "Sr10CuFe4O20", "space_group": "I4/m", "property": "magnetic ground state among collinear orders", "method": {"name": "r²SCAN+U (U = 3 eV on Cu and 2.5 eV on Fe)", "program": "dft", "known_error": "On oxides and halides with a U in our tests, it told rightly whether a magnet has a net moment or is an antiferromagnet in 158 of 184, missed measured ordered moments by 0.3 μB on average, and gave an order to 10 of 11 that really have none. Its competing phases and elements may have used any of our builds. Put on one zero, their energies agreed within 0.13 meV per atom in nine of ten, but about one magnetic run in fifty ended in another state."}, "notes": ["The moments are spins alone, and a site's is that within a sphere whose radius is about 0.4 of its atom's shortest bond.", "A label such as O2 counts that element's sites, in the structure's order.", "The polarisation is averaged over about 0.1 eV."], "caution": "Some of these results are doubtful; see the notes after them.", "values": {"magnetic_order": "ferrimagnetic", "kind_of_order_is_decided_in_this_method": false, "net_moment_μB_per_formula_unit": 13.0, "magnetisation_T": 0.33, "site_moments_μB": {"Cu": -0.81, "Fe": 3.2, "O2": -0.15}, "spin_polarisation_at_fermi_level_percent": 100, "whole_band_gap_of_the_insulating_spin_eV": 1.67, "list_of_orders": [{"order": "parallel spins (0.4 μB on Cu)", "energy_meV_per_magnetic_atom": 0}, {"order": "spins opposed in none of the Fe–Fe pairs at 3.86 Å, none of the Cu–Fe pairs at 3.87 Å and half at 6.75 Å (0.4 μB on Cu)", "energy_meV_per_magnetic_atom": 1.0}, {"order": "spins opposed in none of the Fe–Fe pairs at 3.86 Å, none of the Cu–Fe pairs at 3.87 Å and all at 6.75 Å (0.4 μB on Cu)", "energy_meV_per_magnetic_atom": 2.1}, {"order": "the ground state's order (spins opposed in none of the Fe–Fe pairs at 3.86 Å, all of the Cu–Fe pairs at 3.87 Å and all at 6.75 Å)", "energy_meV_per_magnetic_atom": 6.1}, {"order": "spins opposed in all of the Fe–Fe pairs at 3.86 Å, all of the Cu–Fe pairs at 3.87 Å and half at 6.75 Å", "energy_meV_per_magnetic_atom": 195}]}, "structure": {"cell": {"a": 8.614, "c": 12.387}, "sites": [["Sr", "4e", 0, 0, 0.3578], ["Sr", "16i", 0.0975, 0.2947, 0.1423], ["Cu", "2a", 0, 0, 0], ["Fe", "8h", 0.1995, 0.6002, 0], ["O", "4c", 0, 0.5, 0], ["O", "4e", 0, 0, 0.1628], ["O", "8h", 0.1041, 0.7926, 0], ["O", "8h", 0.2997, 0.4002, 0], ["O", "16i", 0.0978, 0.2999, 0.3451]], "relaxed_in": "r²SCAN+U (U = 3 eV on Cu and 2.5 eV on Fe)", "starting_structure": "a guess, made by putting other elements into another crystal's structure, and relaxing or resizing it with learned potentials"}, "ground_state": {"method": "r²SCAN+U", "program": "dft", "energy_above_hull_meV_per_atom": 3}, "notes_on_the_results": {"notes": ["By their coarse meshes of k-points, the list's energies can be several meV off.", "The magnetic order is undecided, since the lowest states are too close to rank with confidence. One of them has opposed spins and no net moment, and the values are for another. Spins are opposed in all of the Cu–Fe pairs at 3.85 Å and in none of the Fe–Fe pairs at 3.85 Å. The pairs that O bridges at over 140° are Cu–O–Fe at 3.85 Å (180°), all opposed; and Fe–O–Fe at 3.85 Å (180°), all parallel.", "This is the lowest state found from 18 collinear starts. The list's distances and energies, per Cu or Fe atom, are from rougher runs with fewer k-points, on the structure relaxed from parallel spins. With the two compared states relaxed and with the full k-points, this state lies 3.6 meV per Cu or Fe atom below parallel spins. The list leaves out further states, from +6.2 up.", "The Cu ions lie on a symmetry axis and, by a rough count from the net moment, may have their d level partly filled, and no run started from a Jahn–Teller distortion that alternates from ion to ion. So r²SCAN+U could have missed a gap that needs such a distortion, or an order of the orbitals or charges.", "The electrons with a U may settle in several states, and this is the lowest that a search found in this cell.", "It is a half-metal, with its gap in the minority spin.", "The crystal comes out as a metal with its U, which suits insulators: a U favours moments, and an order of charges or orbitals that would open a gap can be missed."]}}